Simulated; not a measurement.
{"formula": "LaFe12B6", "space_group": "R-3m", "property": "magnetic moments under pressure", "method": {"name": "r²SCAN, from cells of slightly less and more volume with the shape and atoms relaxed, at 0 K", "program": "dft", "known_error": "In our tests of r²SCAN on three strongly magnetic metals, the net moment's fall with pressure was within 12% of the measured one in two of them, but three times too small in YFe₂, and in 29 crystals whose d ln m/d ln V was 1 or more, another meta-GGA found no magnetic order in half, and typically differed by a factor of two in the rest."}, "notes": ["The remaining notes are on the crystal's structure and ground state.", "r²SCAN puts the magnetic metals Cr, Fe and Co too low in energy beside many of their compounds, so one that has been made can seem unstable, most of all where that element is among its competing phases.", "r²SCAN can give a metal moments that are too large, or that the real one lacks, and can choose the wrong order."], "caution": "Some of these results are doubtful; see the notes after them.", "structure": {"cell": {"a": 9.696, "c": 7.5}, "sites": [["La", "3a", 0, 0, 0], ["Fe", "18g", 0.3719, 0, 0.5], ["Fe", "18h", 0.0898, 0.9102, 0.3658], ["B", "18h", 0.1517, 0.8483, 0.6163]], "relaxed_in": "r²SCAN", "starting_structure": "a calculated one from the Materials Project"}, "values": {"log_moment_slope_with_log_volume": 1.13, "hydrostatic_bulk_modulus_GPa": 160}, "ground_state": {"method": "r²SCAN", "program": "dft", "energy_above_hull_meV_per_atom": 78, "magnetic_order": "ferromagnetic"}, "notes_on_the_results": {"notes": ["With 2% less and more volume (steps of 0.02 in ln V), and the shape and atoms relaxed, in the same magnetic order, the pressure changes by +3.29 and −3.10 GPa, which is a bulk modulus of 160 GPa. Each 1% of volume changes a by 0.31% and c by 0.38%.", "The integral of the spin density's size, which is 1.64 μB per atom, changes by −2.41% when squeezed and by +2.12% when stretched, so d ln m/d ln V is 1.13. The net moment changes by −0.661 and +0.560 μB per formula unit.", "Its elastic constants didn't settle whether the structure is mechanically stable, and these results are for it with its symmetry kept."]}, "run_times": {"this_property": ["r²SCAN relaxation in a fixed cell, 5 runs (19 atoms, 448 k-points, spin-polarised): from 28 s (1 step) to 51 s (4 steps) on 16 vCPUs (AMD EPYC), summing to 3.5 min."]}}